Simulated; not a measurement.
{"fragment": "CH3NC(CH3)NCH2", "formula": "C4H8N2", "face": "RhAl(110)", "about": "Part of a network of reactions for the thermal atomic layer deposition of RhAl on itself. The slab was cut from the crystal at rev-vdW-DF2's lattice (a = 2.990 Å), and is 6.4 Å thick, with its lowest 50% of atoms held and Al and Rh outermost. In rev-vdW-DF2 it had the lowest surface energy of 8 endings of 5 low-index faces that aren't polar, each in its smallest cell, at chemical potentials midway between those of the film's equilibria with its two neighbouring solids. In rev-vdW-DF2's tests of this slab with Cl, CO and an adatom, a finer k-mesh than the energies' moved an energy of adsorption by up to 0.04 eV (2.3%), a wider cell (where the site was the same) by 0.009 eV (0.5%), and more held layers by 0.06 eV (3.7%), where the percentages are of those energies' mean size.", "method": "Plane-wave PAW DFT. rev-vdW-DF2 made the structures and vibrations, from starts that learned potentials proposed, and r²SCAN+rVV10, optB88-vdW and RPBE are single points on those structures. optB88-vdW is close kin to rev-vdW-DF2, so their agreement shows little, and RPBE has no dispersion, so it binds large fragments too weakly. A star marks what is adsorbed. Each fragment is alone in its cell on a clean face, where a film that grows is crowded and rough. Energies are electronic, with no zero-point energy unless they say so. The slab is Al32Rh32, with its lowest 32 atoms held, in a cell of 1.01 nm² by 25 Å, with a dipole correction. Its k-mesh is 2×2 shifted for structures and 3×3 for energies, which are extrapolated from a Gaussian smearing of 0.2 eV. Each energy had a search for lower electronic states. rev-vdW-DF2's also tested for a magnet, and the other methods have spin only where it found one. Free molecules and solids were relaxed in rev-vdW-DF2 too, in cells and meshes of their own, and each method has one cutoff for them and the slab. Atoms count as bonded within 1.22 times the sum of their covalent radii plus 0.1 Å, and hollows of different stacking aren't told apart. Wavenumbers are with the slab held still, so by the reduced mass the stretch of a bond to one of its atoms is too low, by up to about half where that atom is much the lighter.", "search": "The learned potential PET-MAD relaxed 112 starts, which were made by docking it at random sites. It then tried 96 changes to the lowest. Another learned potential relaxed 144 more starts. DFT relaxed 3 of the proposed structures.", "known_errors": ["Against 9 binding energies of H, O and small molecules on Ru, Rh and Ir, derived from measurements, the mean absolute error was 0.33 eV (29% of the mean size) in rev-vdW-DF2, 0.49 (43%) in r²SCAN+rVV10, 0.33 (29%) in optB88-vdW and 0.29 (25%) in RPBE. In rev-vdW-DF2, all of them were too strong. RPBE's error is mostly that of NH₃ and two alkanes, which it binds too weakly or not at all. In rev-vdW-DF2, 7 differences between them of over 0.2 eV (0.61 on average) were 25% off, and 100% had the right sign. So rev-vdW-DF2 missed our pass mark (0.2 eV and 25%, with differences under 50% off and 85% right in sign). Trends between faces are barely tested. No measured case had a halogen, a precursor or a large ligand, or was on Mo or a compound.", "A random 75 early fragments were searched again, about three times as hard and from another seed. In rev-vdW-DF2 that found a state over 0.1 eV lower (3% of a mean formation energy) in 6 of them, by at most 0.8 eV. The larger ones among them had had about 50 to 65 starts on PET-MAD, where later ones have 112."], "adsorption_energy_eV": {"reaction": "CH3NC(CH3)NCH2(g) → CH3NC(CH3)NCH2*", "rev-vdW-DF2": -2.6, "r²SCAN+rVV10": -2.86, "optB88-vdW": -2.6, "RPBE": -1.14, "range": "1.72 eV, 75% of their mean size (0.26 eV without RPBE)", "signs": "agree"}, "formation_energy_eV": {"reaction": "4 CH4(g) + 2 NH3(g) → CH3NC(CH3)NCH2* + 7 H2(g)", "rev-vdW-DF2": 3.54, "r²SCAN+rVV10": 4.06, "optB88-vdW": 3.43, "RPBE": 5.64, "range": "2.21 eV, 53% of their mean size (0.63 eV without RPBE)", "signs": "agree"}, "desorption": {"about": "Whole, by detailed balance with an ideal gas, assuming that every collision sticks with no barrier, on 15 sites a nm². It may react sooner. The adsorbate's atoms vibrate harmonically on a rigid slab, with imaginary modes and those under 50 cm⁻¹ raised to that, which understates the entropy of what is loosely bound.", "°C": [200, 300, 400], "rev-vdW-DF2_zero_point_change_on_adsorbing_eV": 0.06, "free_energy_of_adsorption_at_10_Pa_eV": {"rev-vdW-DF2": [-1.09, -0.79, -0.49], "r²SCAN+rVV10": [-1.35, -1.05, -0.75], "optB88-vdW": [-1.09, -0.79, -0.49], "RPBE": [0.37, 0.67, 0.97]}, "log10_rate_constant_per_s": {"rev-vdW-DF2": [-7.7, -3.0, 0.2], "r²SCAN+rVV10": [-10.5, -5.3, -1.7], "optB88-vdW": [-7.7, -3.0, 0.2], "RPBE": [7.9, 9.8, 11.1], "range": [18.4, 15.1, 12.8], "range_without_RPBE": [2.8, 2.3, 1.9]}}, "in_rev-vdW-DF2": {"bonded": "C to 1 Rh; N to 1 Al and 1 Rh; N to 1 Al", "bonds_to_the_slab_Å": {"C1–Rh(s)": [2.16], "N4–Al(s)": [2.03], "N4–Rh(s)": [2.22], "N10–Al(s)": [1.99]}, "own_bonds_Å": {"C1–N4": 1.47, "N4–C5": 1.37, "C5–C6": 1.5, "C5–N10": 1.31, "N10–C11": 1.46}, "bader_charge_e": -1.01, "bader_charges_e": {"C1": 0.15, "N4": -1.29, "C5": 1.0, "C6": 0.02, "N10": -1.35, "C11": 0.32}, "work_function_eV": {"clean": 5.05, "with_it": 3.79}, "d_band_centre_of_the_bonded_atoms_when_clean_eV": -1.61, "largest_move_of_a_slab_atom_Å": 0.17, "wavenumbers_cm-1": "46 92 98 137 154 180 224 230 276 318 356 477 533 551 625 689 821 928 1001 1005 1062 1083 1123 1131 1144 1312 1350 1382 1411 1415 1425 1437 1448 1536 2905 2913 2935 2969 2971 2985 3008 3067", "poses_and_their_eV_above_it_on_the_structures_mesh": [["C to 1 Rh; N to 1 Al and 1 Rh; N to 1 Al", 0.0], ["C to 1 Al and 1 Rh; N to 1 Al and 1 Rh; N to 1 Rh", 0.31], ["C to 1 Al; N to 1 Al and 1 Rh; N to 1 Rh", 0.39]], "structure_Å": "C1 0.00 0.00 1.86; H2 -0.83 0.44 2.43; H3 0.94 0.14 2.41; N4 -0.25 -1.41 1.54; C5 -0.31 -2.40 2.50; C6 0.00 -2.03 3.92; H7 1.09 -1.88 4.02; H8 -0.48 -1.08 4.18; H9 -0.31 -2.80 4.62; N10 -0.56 -3.62 2.10; C11 -0.49 -4.74 3.04; H12 0.46 -4.77 3.59; H13 -1.33 -4.71 3.76; H14 -0.57 -5.68 2.47; Rh(s) 0.01 0.90 -0.10; Al(s) 1.03 -1.61 -0.02; Rh(s) -1.67 -1.44 -0.16; Al(s) -0.79 -4.00 0.16"}, "run_times": ["a search for a fragment's poses with the learned potential PET-MAD (78 atoms): 586 s on 16 vCPUs (Intel Xeon).", "relaxations with a learned potential, and not DFT (78 atoms): 25 s on one shared H100.", "rev-vdW-DF2 relaxation of a slab, 4 runs (64 to 78 atoms): 21 to 142 s each on 16 vCPUs (AMD EPYC).", "rev-vdW-DF2 single point on a slab, with a search for lower electronic states, 3 runs (64 to 78 atoms): 12 to 337 s each on 16 vCPUs (AMD EPYC, Intel Xeon).", "r²SCAN+rVV10 single point on a slab, with a search for lower electronic states, 2 runs (64 to 78 atoms): 72 to 86 s each on 16 vCPUs (AMD EPYC).", "optB88-vdW single point on a slab, with a search for lower electronic states, 2 runs (64 to 78 atoms): 21 to 47 s each on 16 vCPUs (AMD EPYC).", "RPBE single point on a slab, with a search for lower electronic states, 2 runs (64 to 78 atoms): 18 to 44 s each on 16 vCPUs (AMD EPYC, Intel Xeon).", "rev-vdW-DF2 force constants of an adsorbate by finite differences in the DFT code, 3 runs (78 atoms): 246 to 489 s each on 16 vCPUs (AMD EPYC, Intel Xeon)."]}